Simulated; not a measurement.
{"formula": "K2CdSn", "space_group": "Cmcm", "property": "elastic stiffness", "method": {"name": "r²SCAN, from the stresses under strains of about 1% with the atoms relaxed, at 0 K", "program": "dft", "known_error": "In our tests of r²SCAN on semiconductors and insulators without moments, the bulk modulus was typically 6% from the measured one (167 crystals), and the shear modulus 4%, mostly too high (57). The strained cells have tetrahedra with Blöchl's correction."}, "notes": ["The constants are the independent ones, in Voigt's notation, with x along a and y in the plane of a and b.", "The first three moduli are a polycrystal's, as Hill's means of Reuss's and Voigt's bounds, and they give the sound speeds and the Debye temperature. The hydrostatic bulk modulus is a single crystal's, in the limit of zero pressure. The minimum conductivity is Cahill's estimate of what vibrations alone would carry in the same solid fully disordered, at high temperature, and isn't the crystal's.", "An elastically stable crystal can still have unstable vibrations.", "The values leave out spin–orbit coupling.", "The remaining notes are on the crystal's structure and ground state.", "The crystal's relaxation began in space group Ama2 with 8 atoms in the primitive cell, and ended within 0.03 Å of the higher symmetry of space group Cmcm."], "caution": "The crystal's structure or ground state is in some doubt; see the notes after the results.", "structure": {"cell": {"a": 10.928, "b": 8.58, "c": 6.457}, "sites": [["K", "8g", 0.172, 0.3567, 0.25], ["Cd", "4a", 0, 0, 0], ["Sn", "4c", 0, 0.7364, 0.25]], "relaxed_in": "r²SCAN", "starting_structure": "a calculated one from the Materials Project"}, "values": {"bulk_modulus_GPa": 15.3, "shear_modulus_GPa": 9.0, "young_modulus_GPa": 22.5, "poisson_ratio": 0.25, "elastically_stable": true, "elastic_constants_GPa": {"C11": 31.5, "C12": 5.5, "C13": 5.3, "C22": 30.5, "C23": 14.3, "C33": 26.3, "C44": 16.8, "C55": 6.8, "C66": 4.9}, "density_g_per_cm3": 3.39, "hydrostatic_bulk_modulus_GPa": 15.2, "bulk_modulus_bounds_GPa": [15.2, 15.4], "shear_modulus_bounds_GPa": [8.0, 9.9], "universal_anisotropy_index": 1.2, "bulk_over_shear_modulus": 1.7, "young_moduli_along_x_y_z_GPa": [30.1, 22.5, 19.4], "linear_compressibilities_along_x_y_z_per_TPa": [24.8, 17.2, 23.7], "longitudinal_sound_speed_km_per_s": 2.83, "transverse_sound_speed_km_per_s": 1.63, "mean_sound_speed_km_per_s": 1.81, "debye_temperature_K": 160, "minimum_lattice_thermal_conductivity_W_per_m_K": 0.3}, "ground_state": {"method": "r²SCAN", "program": "dft", "energy_above_hull_meV_per_atom": 0, "magnetic_order": "none"}, "notes_on_the_results": {"notes": ["The remaining notes are on the crystal's structure and ground state.", "Learned potentials relaxed some other structures of this formula and put them higher, and DFT didn't calculate them, so one may still be lower.", "In r²SCAN, a gap as narrow as this crystal's is often half the real one, or less."]}, "run_times": {"this_property": ["r²SCAN relaxation in a fixed cell for the elastic constants, 6 runs (8 atoms, 1,100 k-points, 3 steps): 37 s to 1.9 min each on 16 vCPUs, summing to 6.0 min."]}}